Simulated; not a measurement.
{"material": "PtIn₂ on 3C-SiC(110)", "family": "contacts to silicon carbide", "design": {"semiconductor": "3C-SiC", "face": "(110)", "contact": "PtIn2"}, "name": "PtIn₂ on 3C-SiC(110)", "semiconductor": "3C-SiC", "semiconductor_face": "(110)", "contact": "PtIn2", "contact_structure": "relaxed from COD 9009697", "contact_space_group": "Fm-3m", "spin": "none, so any magnetic order is left out", "terminating_element": null, "segregated_element": null, "method": "Periodic cells of alternating semiconductor and contact, each with two interfaces and its own orientation of the contact, which takes the strain. The learned potential PET-MAD chose each cell's endings and arrangement. Our DFT code then relaxed all but the semiconductor's middle in r²SCAN (PAW, 480 eV). A barrier joins r²SCAN's Fermi level to the bulk's HSE06 band edges through the electrostatic potential in that middle, with spin–orbit coupling in the valence edge. It and the interface energy are means of the cell's two interfaces. The interface energy is against the bulk semiconductor and the strained contact, whose strain energy is the learned potential's, at the chemical potentials given, which are in the middle of any range that is left free, and against the pure element for any added atoms. That with no reservoir has each cell at the potentials that favour it least, of those that the two crystals allow. A relaxation has settled once its forces are under 0.12 eV/Å and the next step promises under 0.03 eV, or once they are under 0.35 eV/Å and two steps have gained under 0.03 eV.", "check_against_measurements": {"summary": "This method failed its comparison with measurements on such contacts. Against 8 published barriers of cleanly laid or reacted contacts on bare 6H-SiC, it was 0.39 eV off (root mean square), and 0.18 eV too high on average. Seven more, on oxygen-covered 3C-SiC, were 0.71 eV too low. Over all 15, the difference between two contacts was 0.51 eV off, which is worse than the 0.41 eV of predicting none, and had the right sign in only 12 of 23 pairs that differ by 0.2 eV or more. Most compounds, and interface energies, are unchecked. The calculated gaps are 0.11 to 0.14 eV under the measured ones in Hara's thesis (Kyoto University). So these values are this method's, and aren't known to be a real contact's.", "properties": {}}, "notes": ["every interface is clean and at 0 K; the search lets the outer 3 to 4 Å of each crystal mix, which for a reactive metal can take up most or all of the contact, as that may be only 11 Å thick", "the search is short and can miss the lowest arrangement, and the barriers have no image lowering or band bending", "the k-mesh is shifted to leave out the zone's centre, so states at a band's very edge aren't sampled; a negative barrier means that the Fermi level lies in the band, and its size is rough", "VASP supplied the band edges' small steps from the k-mesh to the true extrema, and the spin–orbit shift"], "electron_barrier_eV": 0.92, "hole_barrier_eV": 1.31, "hse06_band_gap_eV": 2.22, "interface_energy_J_per_m2": 2.25, "interface_energy_with_no_reservoir_J_per_m2": 2.57, "values_are": "means over the cells", "cells_without_a_result": 0, "barrier_standard_error_eV": 0.19, "barrier_standard_error_is": "from the 0.27 eV by which such a contact's cells usually scatter", "chemical_potentials_against_the_elements_eV": {"Si": -0.36, "C": -0.36, "Pt": -0.91, "In": -0.46}, "cells": [{"contact_face": "(110)", "contact_strains_percent": [-3.9, -3.9], "area_angstrom2": 53.6, "formula": "C52In24Pt16Si52", "electron_barrier_eV": 0.96, "hole_barrier_eV": 1.26, "interface_energy_J_per_m2": 2.09, "k_mesh": [4, 4, 1], "largest_force_eV_per_angstrom": 0.035, "relaxation_settled": true, "thickest_mixed_layer_angstrom": 0.0, "contact_atoms": 40, "contact_atoms_over_3.6_angstrom_from_the_semiconductors": 24, "structure_from_the_learned_potential": {"lattice_angstrom": [[6.157, 4.354, 0.0], [-6.157, 4.354, 0.0], [3.069, 2.169, 34.981]], "species": ["In", "In", "In", "In", "Pt", "Pt", "Pt", "Pt", "Pt", "Pt", "In", "In", "In", "In", "Si", "Si", "Si", "Si", "C", "C", "C", "C", "C", "C", "C", "C", "Si", "Si", "Si", "Si", "Si", "C", "Si", "C", "Si", "C", "Si", "C", "Si", "C", "Si", "C", "Si", "C", "Si", "C", "Si", "C", "Si", "C", "Si", "C", "Si", "C", "Si", "C", "Si", "C", "Si", "C", "Si", "C", "Si", "C", "Si", "C", "Si", "C", "Si", "C", "Si", "C", "Si", "C", "Si", "C", "Si", "C", "Si", "C", "Si", "C", "Si", "C", "Si", "C", "Si", "C", "Si", "C", "Si", "C", "Si", "C", "C", "C", "C", "C", "Si", "Si", "Si", "Si", "Si", "C", "Si", "Si", "Si", "C", "C", "C", "C", "C", "C", "C", "Si", "Si", "Si", "Si", "In", "In", "In", "In", "Pt", "Pt", "Pt", "Pt", "Pt", "Pt", "In", "In", "In", "In", "In", "In", "Pt", "Pt", "In", "In", "In", "In", "Pt", "Pt", "In", "In"], "cartesian_positions_angstrom": [[0.079, 1.74, -13.264], [0.079, 6.094, -13.264], [3.004, 6.095, -13.263], [-3.154, 6.094, -13.263], [4.621, 3.908, -13.069], [-1.536, 3.908, -13.069], [1.54, 1.783, -10.916], [1.54, 6.136, -10.916], [-1.538, 1.784, -10.93], [-1.538, 6.137, -10.93], [0.011, 8.367, -10.479], [3.07, 4.014, -10.478], [0.011, 4.013, -10.478], [-3.087, 4.014, -10.478], [-1.54, 2.222, -8.476], [-1.539, 6.575, -8.476], [1.539, 2.223, -8.446], [1.54, 6.576, -8.446], [-3.077, 3.236, -8.376], [3.08, 3.236, -8.376], [-0.002, 7.59, -8.376], [-0.002, 3.236, -8.376], [-1.539, 1.08, -6.951], [-1.54, 5.433, -6.952], [-4.619, 5.43, -6.94], [1.539, 5.43, -6.94], [-0.002, 0.007, -6.929], [-3.078, 4.36, -6.929], [3.08, 4.361, -6.929], [-0.001, 4.361, -6.929], [1.539, 6.534, -5.395], [0.001, 3.268, -5.38], [-1.54, 6.534, -5.4], [-3.079, 3.268, -5.379], [-1.539, 2.181, -5.399], [3.078, 3.268, -5.38], [1.54, 2.18, -5.395], [-0.001, 7.622, -5.379], [-3.079, 4.354, -3.848], [1.539, 5.442, -3.848], [0.0, 0.0, -3.848], [-1.539, 5.442, -3.848], [0.0, 4.354, -3.848], [-1.539, 1.088, -3.848], [3.079, 4.354, -3.848], [1.539, 1.088, -3.848], [-1.539, 6.531, -2.309], [-3.079, 3.265, -2.309], [1.539, 2.177, -2.309], [0.0, 7.619, -2.309], [1.539, 6.531, -2.309], [0.0, 3.265, -2.309], [-1.539, 2.177, -2.309], [3.079, 3.265, -2.309], [-6.157, 4.354, -0.77], [-1.539, 5.442, -0.77], [3.079, 4.354, -0.77], [1.539, 1.088, -0.77], [-3.079, 4.354, -0.77], [1.539, 5.442, -0.77], [0.0, 4.354, -0.77], [-1.539, 1.088, -0.77], [1.539, 2.177, 0.77], [0.0, 7.619, 0.77], [-1.539, 2.177, 0.77], [3.079, 3.265, 0.77], [-1.539, 6.531, 0.77], [-3.079, 3.265, 0.77], [1.539, 6.531, 0.77], [0.0, 3.265, 0.77], [3.079, 4.354, 2.309], [1.539, 1.088, 2.309], [0.0, 4.354, 2.309], [-1.539, 1.088, 2.309], [-6.157, 4.354, 2.309], [-1.539, 5.442, 2.309], [-3.079, 4.354, 2.309], [1.539, 5.442, 2.309], [-1.539, 2.177, 3.848], [3.079, 3.265, 3.848], [1.539, 6.531, 3.848], [0.0, 3.265, 3.848], [1.539, 2.177, 3.848], [0.0, 7.619, 3.848], [-1.539, 6.531, 3.848], [-3.079, 3.265, 3.848], [-0.001, 4.354, 5.391], [-1.539, 1.09, 5.393], [-3.079, 4.354, 5.392], [1.539, 5.442, 5.389], [3.079, 4.354, 5.392], [-4.618, 5.443, 5.39], [-0.0, -0.0, 5.392], [-1.54, 5.444, 5.393], [-3.078, 3.265, 6.92], [-0.001, 7.62, 6.921], [-0.0, 3.267, 6.921], [3.079, 3.266, 6.921], [1.539, 2.18, 6.938], [1.539, 6.533, 6.937], [-1.539, 6.533, 6.945], [-1.538, 2.179, 6.944], [-3.077, 4.358, 8.471], [1.54, 1.074, 8.481], [-0.001, 0.005, 8.472], [3.08, 4.358, 8.472], [-0.0, 4.358, 8.472], [1.54, 5.429, 8.481], [-1.539, 1.078, 8.495], [-1.539, 5.431, 8.495], [-3.076, 3.232, 9.917], [3.08, 3.232, 9.918], [-0.002, 3.232, 9.917], [-0.001, 7.586, 9.917], [1.541, 6.573, 9.991], [1.54, 2.219, 9.991], [-1.539, 2.218, 10.02], [-1.538, 6.572, 10.02], [-3.085, 4.011, 12.021], [3.072, 4.011, 12.021], [0.013, 4.011, 12.02], [0.013, 8.365, 12.02], [-1.537, 1.782, 12.476], [-1.537, 6.136, 12.476], [1.541, 6.134, 12.461], [1.541, 1.78, 12.461], [-1.542, 3.902, 14.619], [4.616, 3.902, 14.619], [2.999, 6.089, 14.809], [-3.158, 6.089, 14.809], [0.076, 1.733, 14.808], [0.076, 6.087, 14.808], [-0.07, 8.269, 17.044], [-0.07, 3.916, 17.044], [1.535, 6.092, 17.158], [1.535, 1.738, 17.158], [-3.017, 3.916, 17.044], [3.14, 3.916, 17.044], [3.008, 6.092, 19.483], [-3.15, 6.092, 19.483], [4.613, 3.915, 19.37], [-1.544, 3.915, 19.37], [0.06, 1.74, 19.483], [0.06, 6.093, 19.483]]}, "structure_relaxed_in_r2scan": {"lattice_angstrom": [[6.157, 4.354, 0.0], [-6.157, 4.354, 0.0], [3.068, 2.135, 34.964]], "species": ["In", "In", "In", "In", "Pt", "Pt", "Pt", "Pt", "Pt", "Pt", "In", "In", "In", "In", "Si", "Si", "Si", "Si", "C", "C", "C", "C", "C", "C", "C", "C", "Si", "Si", "Si", "Si", "Si", "C", "Si", "C", "Si", "C", "Si", "C", "Si", "C", "Si", "C", "Si", "C", "Si", "C", "Si", "C", "Si", "C", "Si", "C", "Si", "C", "Si", "C", "Si", "C", "Si", "C", "Si", "C", "Si", "C", "Si", "C", "Si", "C", "Si", "C", "Si", "C", "Si", "C", "Si", "C", "Si", "C", "Si", "C", "Si", "C", "Si", "C", "Si", "C", "Si", "C", "Si", "C", "Si", "C", "Si", "C", "C", "C", "C", "C", "Si", "Si", "Si", "Si", "Si", "C", "Si", "Si", "Si", "C", "C", "C", "C", "C", "C", "C", "Si", "Si", "Si", "Si", "In", "In", "In", "In", "Pt", "Pt", "Pt", "Pt", "Pt", "Pt", "In", "In", "In", "In", "In", "In", "Pt", "Pt", "In", "In", "In", "In", "Pt", "Pt", "In", "In"], "cartesian_positions_angstrom": [[0.056, 1.811, -13.253], [0.056, 6.164, -13.253], [3.028, 6.164, -13.253], [-3.13, 6.164, -13.253], [4.62, 3.971, -13.055], [-1.537, 3.971, -13.055], [1.541, 1.831, -10.925], [1.542, 6.185, -10.925], [-1.537, 1.83, -10.963], [-1.537, 6.184, -10.963], [0.006, 8.428, -10.419], [3.076, 4.074, -10.419], [0.007, 4.074, -10.418], [-3.081, 4.074, -10.419], [-1.538, 2.213, -8.49], [-1.537, 6.567, -8.49], [1.541, 2.231, -8.425], [1.541, 6.585, -8.424], [-3.075, 3.226, -8.368], [3.082, 3.226, -8.368], [0.0, 7.579, -8.368], [-0.0, 3.226, -8.368], [-1.538, 1.073, -6.956], [-1.538, 5.427, -6.957], [-4.617, 5.423, -6.94], [1.54, 5.423, -6.939], [-0.002, 0.001, -6.915], [-3.075, 4.355, -6.915], [3.083, 4.355, -6.915], [-0.002, 4.355, -6.915], [1.54, 6.535, -5.391], [0.001, 3.264, -5.377], [-1.539, 6.532, -5.401], [-3.078, 3.264, -5.377], [-1.538, 2.178, -5.4], [3.08, 3.264, -5.377], [1.54, 2.181, -5.391], [-0.0, 7.618, -5.377], [-3.079, 4.354, -3.848], [1.539, 5.442, -3.848], [0.0, 0.0, -3.848], [-1.539, 5.442, -3.848], [0.0, 4.354, -3.848], [-1.539, 1.088, -3.848], [3.079, 4.354, -3.848], [1.539, 1.088, -3.848], [-1.539, 6.531, -2.309], [-3.079, 3.265, -2.309], [1.539, 2.177, -2.309], [0.0, 7.619, -2.309], [1.539, 6.531, -2.309], [0.0, 3.265, -2.309], [-1.539, 2.177, -2.309], [3.079, 3.265, -2.309], [-6.157, 4.354, -0.77], [-1.539, 5.442, -0.77], [3.079, 4.354, -0.77], [1.539, 1.088, -0.77], [-3.079, 4.354, -0.77], [1.539, 5.442, -0.77], [0.0, 4.354, -0.77], [-1.539, 1.088, -0.77], [1.539, 2.177, 0.77], [0.0, 7.619, 0.77], [-1.539, 2.177, 0.77], [3.079, 3.265, 0.77], [-1.539, 6.531, 0.77], [-3.079, 3.265, 0.77], [1.539, 6.531, 0.77], [0.0, 3.265, 0.77], [3.079, 4.354, 2.309], [1.539, 1.088, 2.309], [0.0, 4.354, 2.309], [-1.539, 1.088, 2.309], [-6.157, 4.354, 2.309], [-1.539, 5.442, 2.309], [-3.079, 4.354, 2.309], [1.539, 5.442, 2.309], [-1.539, 2.177, 3.848], [3.079, 3.265, 3.848], [1.539, 6.531, 3.848], [0.0, 3.265, 3.848], [1.539, 2.177, 3.848], [0.0, 7.619, 3.848], [-1.539, 6.531, 3.848], [-3.079, 3.265, 3.848], [-0.003, 4.351, 5.387], [-1.541, 1.086, 5.395], [-3.078, 4.35, 5.387], [1.537, 5.438, 5.392], [3.078, 4.351, 5.386], [-4.619, 5.438, 5.392], [-0.003, -0.003, 5.386], [-1.541, 5.44, 5.395], [-3.08, 3.26, 6.918], [-0.004, 7.615, 6.917], [-0.003, 3.261, 6.918], [3.076, 3.261, 6.917], [1.537, 2.178, 6.933], [1.536, 6.532, 6.933], [-1.542, 6.528, 6.944], [-1.542, 2.175, 6.944], [-3.078, 4.352, 8.456], [1.537, 1.067, 8.482], [-0.006, -0.001, 8.456], [3.079, 4.352, 8.456], [-0.005, 4.352, 8.456], [1.537, 5.421, 8.482], [-1.542, 1.07, 8.5], [-1.542, 5.424, 8.5], [-3.08, 3.222, 9.91], [3.077, 3.223, 9.91], [-0.005, 3.223, 9.91], [-0.006, 7.576, 9.91], [1.536, 6.582, 9.966], [1.536, 2.228, 9.966], [-1.543, 2.209, 10.032], [-1.543, 6.563, 10.032], [-3.087, 4.068, 11.961], [3.07, 4.068, 11.961], [-0.001, 4.068, 11.962], [-0.001, 8.422, 11.962], [-1.544, 1.824, 12.506], [-1.544, 6.178, 12.506], [1.534, 6.18, 12.468], [1.535, 1.826, 12.468], [-1.546, 3.947, 14.599], [4.612, 3.947, 14.598], [3.02, 6.138, 14.798], [-3.138, 6.138, 14.798], [0.047, 1.784, 14.797], [0.047, 6.138, 14.797], [-0.088, 8.313, 17.076], [-0.088, 3.959, 17.076], [1.532, 6.134, 17.062], [1.532, 1.78, 17.062], [-3.005, 3.959, 17.076], [3.152, 3.959, 17.076], [2.99, 6.13, 19.433], [-3.167, 6.13, 19.433], [4.61, 3.952, 19.447], [-1.547, 3.952, 19.447], [0.072, 1.776, 19.433], [0.072, 6.13, 19.433]]}}, {"contact_face": "(311)", "contact_strains_percent": [2.5, -3.9], "area_angstrom2": 67.0, "formula": "C60In27Pt14Si61", "electron_barrier_eV": 0.87, "hole_barrier_eV": 1.35, "interface_energy_J_per_m2": 2.42, "rough_electron_barriers_at_the_semiconductors_upper_and_lower_faces_from_the_field_in_its_middle_eV": [1.05, 0.69], "k_mesh": [4, 4, 1], "largest_force_eV_per_angstrom": 0.168, "relaxation_settled": true, "thickest_mixed_layer_angstrom": 0.3, "contact_atoms": 41, "contact_atoms_over_3.6_angstrom_from_the_semiconductors": 24, "structure_from_the_learned_potential": {"lattice_angstrom": [[-6.157, 4.354, 0.0], [-3.079, -8.707, 0.0], [0.466, -0.658, 32.309]], "species": ["In", "In", "Pt", "Pt", "In", "In", "In", "In", "Si", "Pt", "In", "Pt", "C", "Si", "C", "C", "Si", "C", "Si", "Si", "C", "Si", "Si", "Si", "C", "C", "C", "Si", "Si", "C", "C", "Si", "Si", "C", "Si", "C", "Si", "C", "Si", "C", "Si", "C", "Si", "C", "Si", "C", "Si", "C", "Si", "C", "Si", "C", "Si", "C", "Si", "C", "Si", "C", "Si", "C", "Si", "C", "Si", "C", "Si", "C", "Si", "C", "Si", "C", "Si", "C", "Si", "C", "Si", "C", "Si", "C", "Si", "C", "Si", "C", "Si", "C", "Si", "C", "Si", "C", "Si", "C", "Si", "C", "Si", "C", "Si", "C", "Si", "C", "Si", "C", "Si", "C", "Si", "C", "Si", "C", "Si", "C", "Si", "C", "Si", "C", "Si", "C", "C", "C", "C", "Si", "C", "Si", "Si", "Si", "C", "C", "Si", "Si", "Si", "C", "Si", "Si", "C", "C", "In", "In", "Pt", "Pt", "In", "In", "In", "In", "Pt", "Pt", "In", "In", "In", "In", "Pt", "Pt", "In", "In", "In", "In", "Pt", "Pt", "In", "In", "In", "In", "Pt", "Pt", "In", "In"], "cartesian_positions_angstrom": [[-6.185, 0.765, -12.846], [-7.735, -3.532, -12.714], [-2.63, -2.749, -12.226], [-4.296, -7.153, -11.955], [-5.3, -1.944, -11.702], [-3.805, 2.431, -11.532], [-2.778, -0.389, -10.648], [-3.802, -4.732, -10.61], [-1.366, -3.227, -10.382], [-5.354, 0.455, -10.134], [-9.002, -4.033, -10.076], [-6.258, -3.809, -10.002], [-3.052, -5.495, -8.52], [-7.582, -2.118, -8.506], [-6.194, -5.467, -8.51], [-3.119, -1.174, -8.487], [-4.72, -2.188, -8.476], [-6.109, -0.97, -8.483], [-4.682, 2.157, -8.464], [-1.55, -2.126, -8.374], [-6.166, 3.266, -8.376], [-4.628, -6.434, -8.361], [-3.108, -0.029, -6.98], [-3.071, -4.366, -6.974], [-1.56, 1.067, -6.948], [-4.623, -3.298, -6.946], [-7.676, -3.236, -6.94], [-6.17, -4.367, -6.95], [-6.144, 0.022, -6.919], [-1.539, -3.28, -6.902], [-4.609, 1.092, -6.907], [-9.219, -4.329, -6.912], [-4.616, -2.186, -5.398], [-6.16, -5.44, -5.389], [-4.614, 2.182, -5.381], [-6.15, -1.09, -5.388], [-1.542, -2.173, -5.378], [-3.082, -5.446, -5.407], [-4.627, -6.527, -5.385], [-3.082, -1.089, -5.403], [-7.689, -2.17, -5.39], [-6.155, 3.274, -5.38], [-3.079, 0.0, -3.848], [-4.618, -3.265, -3.848], [-6.157, -4.354, -3.848], [-4.618, 1.088, -3.848], [0.0, 0.0, -3.848], [-1.539, -3.265, -3.848], [-3.079, -4.354, -3.848], [-1.539, 1.088, -3.848], [-6.157, 0.0, -3.848], [-7.696, -3.265, -3.848], [-4.618, -6.531, -2.309], [-3.079, -1.088, -2.309], [-4.618, -2.177, -2.309], [-6.157, -5.442, -2.309], [-7.696, -2.177, -2.309], [-6.157, 3.265, -2.309], [-1.539, -2.177, -2.309], [-3.079, -5.442, -2.309], [-4.618, 2.177, -2.309], [-6.157, -1.088, -2.309], [-3.079, -4.354, -0.77], [-1.539, 1.088, -0.77], [-3.079, 0.0, -0.77], [-4.618, -3.265, -0.77], [-6.157, 0.0, -0.77], [-7.696, -3.265, -0.77], [0.0, 0.0, -0.77], [-1.539, -3.265, -0.77], [-6.157, -4.354, -0.77], [-4.618, 1.088, -0.77], [-1.539, -2.177, 0.77], [-3.079, -5.442, 0.77], [-4.618, -6.531, 0.77], [-3.079, -1.088, 0.77], [-4.618, 2.177, 0.77], [-6.157, -1.088, 0.77], [-7.696, -2.177, 0.77], [-6.157, 3.265, 0.77], [-4.618, -2.177, 0.77], [-6.157, -5.442, 0.77], [0.0, 0.0, 2.309], [-1.539, -3.265, 2.309], [-3.079, -4.354, 2.309], [-1.539, 1.088, 2.309], [-6.157, -4.354, 2.309], [-4.618, 1.088, 2.309], [-6.157, 0.0, 2.309], [-7.696, -3.265, 2.309], [-3.079, 0.0, 2.309], [-4.618, -3.265, 2.309], [-7.696, -2.177, 3.848], [-6.157, 3.265, 3.848], [-1.539, -2.177, 3.848], [-3.079, -5.442, 3.848], [-4.618, -2.177, 3.848], [-6.157, -5.442, 3.848], [-4.618, 2.177, 3.848], [-6.157, -1.088, 3.848], [-4.618, -6.531, 3.848], [-3.079, -1.088, 3.848], [-6.157, 0.002, 5.396], [-7.691, -3.265, 5.389], [0.004, 0.012, 5.389], [-1.538, -3.256, 5.393], [-3.082, 0.012, 5.387], [-4.618, -3.282, 5.371], [-6.162, -4.362, 5.387], [-4.623, 1.097, 5.397], [-3.072, -4.36, 5.398], [-1.539, 1.094, 5.388], [-4.614, -2.198, 6.907], [-6.14, -1.103, 6.919], [-3.099, -1.101, 6.912], [-6.168, -5.462, 6.928], [-3.068, -5.47, 6.948], [-7.679, -2.18, 6.951], [-6.15, 3.302, 6.937], [-1.528, -2.144, 6.953], [-4.624, -6.554, 6.97], [-4.642, 2.176, 6.965], [-4.576, -3.333, 8.391], [-1.513, -3.239, 8.419], [-2.999, -4.304, 8.439], [-6.146, -4.292, 8.406], [-3.121, 0.001, 8.421], [-1.596, 1.036, 8.472], [-6.23, 0.002, 8.474], [-9.216, -4.293, 8.507], [-7.653, -3.216, 8.523], [-4.67, 1.072, 8.521], [-6.002, -6.376, 10.05], [-4.55, -2.027, 10.154], [-7.226, -1.672, 10.105], [-5.772, 2.567, 10.084], [-2.01, -0.93, 10.964], [-3.481, -5.286, 11.078], [-8.549, -3.806, 11.613], [-6.99, 0.567, 11.704], [-4.956, -7.277, 12.419], [-3.412, -2.926, 12.464], [-4.554, 2.087, 12.706], [-6.096, -2.225, 12.752], [-4.774, -4.927, 13.842], [-3.21, -0.563, 13.823], [-5.827, 0.113, 14.252], [-7.398, -4.267, 14.152], [-3.748, -7.761, 14.822], [-2.201, -3.402, 14.852], [-5.627, 2.502, 15.674], [-7.202, -1.872, 15.636], [-3.582, -5.424, 16.292], [-2.004, -1.017, 16.294], [-4.596, -0.262, 16.687], [-6.176, -4.635, 16.67], [-3.419, -3.022, 17.677], [-4.932, -7.377, 17.802], [-4.426, 2.14, 18.15], [-6.019, -2.253, 18.07], [-2.423, -5.861, 18.757], [-0.816, -1.405, 18.751]]}, "structure_relaxed_in_r2scan": {"lattice_angstrom": [[-6.157, 4.354, 0.0], [-3.079, -8.707, 0.0], [0.312, -0.536, 32.312]], "species": ["In", "In", "Pt", "Pt", "In", "In", "In", "In", "Si", "Pt", "In", "Pt", "C", "Si", "C", "C", "Si", "C", "Si", "Si", "C", "Si", "Si", "Si", "C", "C", "C", "Si", "Si", "C", "C", "Si", "Si", "C", "Si", "C", "Si", "C", "Si", "C", "Si", "C", "Si", "C", "Si", "C", "Si", "C", "Si", "C", "Si", "C", "Si", "C", "Si", "C", "Si", "C", "Si", "C", "Si", "C", "Si", "C", "Si", "C", "Si", "C", "Si", "C", "Si", "C", "Si", "C", "Si", "C", "Si", "C", "Si", "C", "Si", "C", "Si", "C", "Si", "C", "Si", "C", "Si", "C", "Si", "C", "Si", "C", "Si", "C", "Si", "C", "Si", "C", "Si", "C", "Si", "C", "Si", "C", "Si", "C", "Si", "C", "Si", "C", "Si", "C", "C", "C", "C", "Si", "C", "Si", "Si", "Si", "C", "C", "Si", "Si", "Si", "C", "Si", "Si", "C", "C", "In", "In", "Pt", "Pt", "In", "In", "In", "In", "Pt", "Pt", "In", "In", "In", "In", "Pt", "Pt", "In", "In", "In", "In", "Pt", "Pt", "In", "In", "In", "In", "Pt", "Pt", "In", "In"], "cartesian_positions_angstrom": [[-6.066, 0.655, -12.842], [-7.65, -3.62, -12.69], [-2.507, -2.858, -12.217], [-4.201, -7.219, -12.018], [-5.179, -2.003, -11.714], [-3.671, 2.396, -11.515], [-2.662, -0.457, -10.734], [-3.758, -4.792, -10.62], [-1.215, -3.238, -10.382], [-5.224, 0.424, -10.12], [-8.942, -4.062, -10.076], [-6.213, -3.834, -10.034], [-3.051, -5.5, -8.513], [-7.582, -2.136, -8.514], [-6.19, -5.476, -8.503], [-3.126, -1.17, -8.519], [-4.73, -2.201, -8.501], [-6.114, -0.981, -8.466], [-4.679, 2.146, -8.466], [-1.54, -2.124, -8.38], [-6.164, 3.267, -8.374], [-4.627, -6.414, -8.317], [-3.118, -0.026, -6.981], [-3.07, -4.359, -6.967], [-1.561, 1.061, -6.942], [-4.622, -3.292, -6.95], [-7.675, -3.241, -6.936], [-6.168, -4.365, -6.945], [-6.145, 0.022, -6.917], [-1.542, -3.274, -6.907], [-4.613, 1.093, -6.897], [-9.214, -4.333, -6.906], [-4.617, -2.186, -5.4], [-6.16, -5.438, -5.386], [-4.613, 2.182, -5.377], [-6.152, -1.089, -5.385], [-1.544, -2.172, -5.38], [-3.083, -5.447, -5.406], [-4.63, -6.523, -5.379], [-3.082, -1.09, -5.406], [-7.688, -2.172, -5.39], [-6.155, 3.272, -5.376], [-3.079, 0.0, -3.848], [-4.618, -3.265, -3.848], [-6.157, -4.354, -3.848], [-4.618, 1.088, -3.848], [0.0, 0.0, -3.848], [-1.539, -3.265, -3.848], [-3.079, -4.354, -3.848], [-1.539, 1.088, -3.848], [-6.157, 0.0, -3.848], [-7.696, -3.265, -3.848], [-4.618, -6.531, -2.309], [-3.079, -1.088, -2.309], [-4.618, -2.177, -2.309], [-6.157, -5.442, -2.309], [-7.696, -2.177, -2.309], [-6.157, 3.265, -2.309], [-1.539, -2.177, -2.309], [-3.079, -5.442, -2.309], [-4.618, 2.177, -2.309], [-6.157, -1.088, -2.309], [-3.079, -4.354, -0.77], [-1.539, 1.088, -0.77], [-3.079, 0.0, -0.77], [-4.618, -3.265, -0.77], [-6.157, 0.0, -0.77], [-7.696, -3.265, -0.77], [0.0, 0.0, -0.77], [-1.539, -3.265, -0.77], [-6.157, -4.354, -0.77], [-4.618, 1.088, -0.77], [-1.539, -2.177, 0.77], [-3.079, -5.442, 0.77], [-4.618, -6.531, 0.77], [-3.079, -1.088, 0.77], [-4.618, 2.177, 0.77], [-6.157, -1.088, 0.77], [-7.696, -2.177, 0.77], [-6.157, 3.265, 0.77], [-4.618, -2.177, 0.77], [-6.157, -5.442, 0.77], [0.0, 0.0, 2.309], [-1.539, -3.265, 2.309], [-3.079, -4.354, 2.309], [-1.539, 1.088, 2.309], [-6.157, -4.354, 2.309], [-4.618, 1.088, 2.309], [-6.157, 0.0, 2.309], [-7.696, -3.265, 2.309], [-3.079, 0.0, 2.309], [-4.618, -3.265, 2.309], [-7.696, -2.177, 3.848], [-6.157, 3.265, 3.848], [-1.539, -2.177, 3.848], [-3.079, -5.442, 3.848], [-4.618, -2.177, 3.848], [-6.157, -5.442, 3.848], [-4.618, 2.177, 3.848], [-6.157, -1.088, 3.848], [-4.618, -6.531, 3.848], [-3.079, -1.088, 3.848], [-6.15, -0.001, 5.396], [-7.687, -3.262, 5.386], [0.009, 0.015, 5.387], [-1.53, -3.26, 5.396], [-3.072, 0.012, 5.386], [-4.614, -3.282, 5.368], [-6.158, -4.359, 5.382], [-4.616, 1.091, 5.394], [-3.067, -4.356, 5.397], [-1.531, 1.098, 5.39], [-4.607, -2.201, 6.897], [-6.134, -1.107, 6.928], [-3.082, -1.119, 6.909], [-6.159, -5.456, 6.918], [-3.047, -5.454, 6.954], [-7.674, -2.187, 6.95], [-6.138, 3.301, 6.93], [-1.505, -2.148, 6.944], [-4.61, -6.536, 6.963], [-4.632, 2.18, 6.948], [-4.564, -3.337, 8.374], [-1.463, -3.207, 8.463], [-2.979, -4.282, 8.438], [-6.141, -4.3, 8.419], [-3.094, 0.016, 8.384], [-1.582, 1.053, 8.46], [-6.201, -0.007, 8.481], [-9.226, -4.306, 8.515], [-7.662, -3.231, 8.508], [-4.638, 1.06, 8.489], [-6.156, -6.371, 10.011], [-4.669, -2.084, 10.146], [-7.328, -1.711, 10.132], [-6.036, 2.541, 10.109], [-2.202, -0.871, 10.918], [-3.586, -5.297, 11.03], [-8.662, -3.837, 11.611], [-7.116, 0.539, 11.754], [-5.071, -7.27, 12.4], [-3.524, -2.946, 12.459], [-4.649, 2.079, 12.645], [-6.191, -2.24, 12.716], [-4.847, -4.959, 13.848], [-3.277, -0.59, 13.834], [-5.868, 0.078, 14.255], [-7.449, -4.287, 14.136], [-3.783, -7.774, 14.758], [-2.241, -3.407, 14.811], [-5.689, 2.49, 15.662], [-7.265, -1.889, 15.644], [-3.619, -5.431, 16.261], [-2.043, -1.031, 16.269], [-4.609, -0.234, 16.685], [-6.2, -4.612, 16.664], [-3.465, -3.034, 17.678], [-4.996, -7.376, 17.772], [-4.475, 2.166, 18.121], [-6.053, -2.238, 18.049], [-2.462, -5.818, 18.747], [-0.85, -1.373, 18.729]]}}], "notes_on_the_results": {"notes": ["the search could add or remove atoms at the chemical potentials given, as if from a reservoir, and the interface energy includes what that gained; had the two crystals been their only source, with pure elements left over, the same cells would give 2.57 J/m², or less if those elements reacted in turn"]}, "run_times": ["structure search with the learned potential PET-MAD, 2 runs (144 to 162 atoms): 576 to 986 s each on 16 vCPUs (AMD EPYC).", "r²SCAN relaxation in our DFT code, 2 runs (144 to 162 atoms): 126 to 213 s each on 16 vCPUs (AMD EPYC).", "r²SCAN single point in our DFT code (144 atoms): 264 s on 16 vCPUs (AMD EPYC).", "r²SCAN single point in our DFT code (162 atoms): 313 s on 16 vCPUs (Intel Xeon)."]}